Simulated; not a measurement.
{"fragment": "MoF6", "formula": "MoF6", "face": "Mo(110)", "about": "Part of a network of reactions for the thermal atomic layer deposition of Mo on itself. The slab was cut from the crystal at rev-vdW-DF2's lattice (a = 3.149 Å), and is 6.7 Å thick, with its lowest 50% of atoms held. In rev-vdW-DF2's tests of this slab with Cl, CO and an adatom, a finer k-mesh than the energies' moved an energy of adsorption by up to 0.03 eV (1.5%), a wider cell (where the site was the same) by 0.02 eV (0.8%), and more held layers by 0.02 eV (0.9%), where the percentages are of those energies' mean size. ", "method": "Plane-wave PAW DFT. rev-vdW-DF2 made the structures and vibrations, from starts that learned potentials proposed, and r²SCAN+rVV10, optB88-vdW and RPBE are single points on those structures. optB88-vdW is close kin to rev-vdW-DF2, so their agreement shows little, and RPBE has no dispersion, so it binds large fragments too weakly. A star marks what is adsorbed. Each fragment is alone in its cell on a clean face, where a film that grows is crowded and rough. Energies are electronic, with no zero-point energy unless they say so. The slab is Mo64, with its lowest 32 atoms held, in a cell of 1.12 nm² by 25 Å, with a dipole correction. Its k-mesh is 2×2 shifted for structures and 3×3 for energies, which are extrapolated from a Gaussian smearing of 0.2 eV. Each energy had a search for lower electronic states. rev-vdW-DF2's also tested for a magnet, and the other methods have spin only where it found one. Free molecules and solids were relaxed in rev-vdW-DF2 too, in cells and meshes of their own, and each method has one cutoff for them and the slab. Atoms count as bonded within 1.22 times the sum of their covalent radii plus 0.1 Å, and hollows of different stacking aren't told apart. Wavenumbers are with the slab held still, so by the reduced mass the stretch of a bond to one of its atoms is too low, by up to about half where that atom is much the lighter.", "search": "The learned potential PET-MAD relaxed 64 starts, which were made by bringing the free molecule down onto the face, so a form that lies behind a barrier isn't among them. It then tried 32 changes to the lowest. Another learned potential relaxed 96 more starts. DFT relaxed 5 of the proposed structures. Its metal stayed off the slab. ", "known_errors": ["Against 9 binding energies of H, O and small molecules on Ru, Rh and Ir, derived from measurements, the mean absolute error was 0.33 eV (29% of the mean size) in rev-vdW-DF2, 0.49 (43%) in r²SCAN+rVV10, 0.33 (29%) in optB88-vdW and 0.29 (25%) in RPBE. In rev-vdW-DF2, all of them were too strong. RPBE's error is mostly that of NH₃ and two alkanes, which it binds too weakly or not at all. In rev-vdW-DF2, 7 differences between them of over 0.2 eV (0.61 on average) were 25% off, and 100% had the right sign. So rev-vdW-DF2 missed our pass mark (0.2 eV and 25%, with differences under 50% off and 85% right in sign). Trends between faces are barely tested. No measured case had a halogen, a precursor or a large ligand, or was on Mo or a compound.", "In all 26 whole reactions that were checked against tabulated enthalpies (of metal halides, carbonyls and RuO₄), all four methods put the way from the gaseous precursor to the film too far uphill, by a mean 1.6 to 1.9 eV a molecule (47% to 57% of the mean size). Their spread doesn't show this error, and how it's shared among the steps is unknown.", "A random 75 early fragments were searched again, about three times as hard and from another seed. In rev-vdW-DF2 that found a state over 0.1 eV lower (3% of a mean formation energy) in 6 of them, by at most 0.8 eV. The larger ones among them had had about 50 to 65 starts on PET-MAD, where later ones have 112."], "first_starts_that_became_something_else_on_PET-MAD": {"MoF4* + 2 F*": 1}, "adsorption_energy_eV": {"reaction": "MoF6(g) → MoF6*", "rev-vdW-DF2": -2.59, "r²SCAN+rVV10": -3.37, "optB88-vdW": -2.81, "RPBE": -1.46, "range": "1.91 eV, 75% of their mean size (0.78 eV without RPBE)", "signs": "agree"}, "formation_energy_eV": {"reaction": "Mo(solid) + 6 HF(g) → MoF6* + 3 H2(g)", "rev-vdW-DF2": -4.03, "r²SCAN+rVV10": -4.91, "optB88-vdW": -4.68, "RPBE": -2.6, "range": "2.31 eV, 57% of their mean size (0.88 eV without RPBE)", "signs": "agree"}, "desorption": {"about": "Whole, by detailed balance with an ideal gas, assuming that every collision sticks with no barrier, on 15 sites a nm². It may react sooner. The adsorbate's atoms vibrate harmonically on a rigid slab, with imaginary modes and those under 50 cm⁻¹ raised to that, which understates the entropy of what is loosely bound.", "°C": [200, 300, 400], "rev-vdW-DF2_zero_point_change_on_adsorbing_eV": -0.03, "free_energy_of_adsorption_at_10_Pa_eV": {"rev-vdW-DF2": [-1.45, -1.23, -1.0], "r²SCAN+rVV10": [-2.23, -2.01, -1.78], "optB88-vdW": [-1.67, -1.44, -1.22], "RPBE": [-0.32, -0.09, 0.13]}, "log10_rate_constant_per_s": {"rev-vdW-DF2": [-11.7, -7.1, -3.8], "r²SCAN+rVV10": [-20.0, -13.9, -9.7], "optB88-vdW": [-14.0, -9.0, -5.4], "RPBE": [0.3, 2.9, 4.6], "range": [20.3, 16.8, 14.3], "range_without_RPBE": [8.3, 6.8, 5.9]}}, "in_rev-vdW-DF2": {"bonded": "Mo to 2 Mo; F to 1 Mo (×4)", "bonds_to_the_slab_Å": {"Mo1–Mo(s)": [3.34, 3.34], "F2–Mo(s)": [2.26], "F3–Mo(s)": [2.26], "F4–Mo(s)": [2.04], "F6–Mo(s)": [2.04]}, "own_bonds_Å": {"Mo1–F2": 1.99, "Mo1–F3": 1.99, "Mo1–F4": 2.07, "Mo1–F5": 1.87, "Mo1–F6": 2.07, "Mo1–F7": 1.87}, "bader_charge_e": -1.45, "bader_charges_e": {"Mo1": 2.4, "F2": -0.68, "F3": -0.68, "F4": -0.69, "F5": -0.56, "F6": -0.69, "F7": -0.56}, "work_function_eV": {"clean": 4.84, "with_it": 5.68}, "d_band_centre_of_the_bonded_atoms_when_clean_eV": -0.21, "moment_of_the_cell_μB": 1.22, "largest_move_of_a_slab_atom_Å": 0.12, "wavenumbers_cm-1": "37i 32 53 54 82 88 165 175 194 200 226 231 294 350 377 401 450 468 471 586 667", "poses_and_their_eV_above_it_on_the_structures_mesh": [["Mo to 2 Mo; F to 1 Mo (×4)", 0.0], ["F to 1 Mo (×2); F to 2 Mo", 0.04], ["F to 1 Mo (×3)", 0.05]], "structure_Å": "Mo1 0.00 0.00 2.94; F2 -1.55 1.09 2.34; F3 1.55 -1.09 2.34; F4 1.08 1.53 2.06; F5 -0.71 -1.00 4.35; F6 -1.08 -1.53 2.06; F7 0.70 1.00 4.35; Mo(s) 0.95 1.34 0.03; Mo(s) -0.95 -1.34 0.03; Mo(s) -1.86 1.31 0.11; Mo(s) 1.85 -1.31 0.11"}, "run_times": ["a search for a fragment's poses with the learned potential PET-MAD (71 atoms): 204 s on 16 vCPUs (AMD EPYC).", "relaxations with a learned potential, and not DFT (71 atoms): 16 s on one shared H100.", "rev-vdW-DF2 relaxation of a slab, 7 runs (64 to 71 atoms): 29 to 467 s each on 16 vCPUs (AMD EPYC, Intel Xeon).", "rev-vdW-DF2 single point on a slab, with a search for lower electronic states, 4 runs (64 to 71 atoms): 20 to 400 s each on 16 vCPUs (AMD EPYC).", "r²SCAN+rVV10 single point on a slab, with a search for lower electronic states, 2 runs (64 to 71 atoms): 166 to 293 s each on 16 vCPUs (AMD EPYC).", "optB88-vdW single point on a slab, with a search for lower electronic states, 2 runs (64 to 71 atoms): 41 to 175 s each on 16 vCPUs (AMD EPYC).", "RPBE single point on a slab, with a search for lower electronic states, 2 runs (64 to 71 atoms): 45 to 156 s each on 16 vCPUs (AMD EPYC).", "rev-vdW-DF2 force constants of an adsorbate by finite differences in the DFT code, 2 runs (71 atoms): 360 to 634 s each on 16 vCPUs (AMD EPYC)."]}